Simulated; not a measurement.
{"formula": "Rb2LiVO4", "space_group": "Cmc2_1", "property": "Seebeck coefficient against doping and temperature", "of": {"carriers": "holes"}, "method": {"name": "Boltzmann equation at a constant relaxation time, on HSE06's bands with spin–orbit coupling, as our own script fitted them to its levels and r²SCAN's", "program": "The DFT code and BoltzTraP2 26.3.1", "known_error": "In our only tests with gaps over 1 eV in r²SCAN, on three oxides and TiCoSb, whose gaps reach 2.2 eV, it fell short of all 14 measured coefficients, typically by a third."}, "notes": ["BoltzTraP2 interpolated the bands from 83 k-points that symmetry leaves distinct, and misses further points near the edges by about 1 meV.", "Each mass is that of one parabolic band with as many holes and the same conductivity or Seebeck coefficient.", "While one sign of carrier conducts, the coefficient depends on how the relaxation time changes with energy, and not on its length. The second set of values has scattering in proportion to the density of states, which in doped crystals missed measurements by more, nearly always falling short, and sometimes had the wrong sign.", "Doping only moves the Fermi level in the static crystal's bands, which is crude at 10²¹ per cm³. Phonon drag and polarons are left out, and whether the crystal can be so doped or so heated isn't calculated.", "The remaining notes are on the crystal's structure and ground state.", "In a chromate or an alkali metal's vanadate, the gap in r²SCAN can be too wide, as four were by 15 to 23% in our tests."], "caution": "Some of these results are doubtful; see the notes after them.", "structure": {"cell": {"a": 5.859, "b": 11.684, "c": 7.878}, "sites": [["Rb", "4a", 0, 0.062, 0], ["Rb", "4a", 0, 0.3952, 0.1402], ["Li", "4a", 0, 0.2012, 0.4188], ["V", "4a", 0, 0.3091, 0.7008], ["O", "4a", 0, 0.1638, 0.6674], ["O", "4a", 0, 0.3656, 0.5002], ["O", "8b", 0.2385, 0.3535, 0.8074]], "relaxed_in": "r²SCAN", "starting_structure": "a measured one from the Crystallography Open Database"}, "values": {"net_doping_per_cm3": [1e+18, 1e+19, 1e+20, 1e+21], "seebeck_coefficient_microvolt_per_K": {"300 K": [736, 538, 342, 156], "600 K": [802, 603, 405, 207], "900 K": [834, 635, 437, 238]}, "seebeck_coefficient_with_scattering_by_density_of_states_microvolt_per_K": {"300 K": [657, 459, 267, 110], "600 K": [756, 557, 360, 168], "900 K": [801, 602, 404, 207]}, "seebeck_coefficient_by_axis_microvolt_per_K": {"a": {"300 K": [749, 550, 354, 164], "600 K": [804, 605, 407, 207], "900 K": [830, 632, 433, 234]}, "b": {"300 K": [700, 502, 308, 136], "600 K": [799, 600, 403, 212], "900 K": [844, 645, 447, 251]}, "c": {"300 K": [698, 500, 304, 125], "600 K": [792, 594, 397, 206], "900 K": [847, 649, 451, 257]}}, "conductivity_over_relaxation_time_1e18_per_ohm_m_s": {"300 K": [0.0055, 0.055, 0.54, 4.9], "600 K": [0.0038, 0.038, 0.38, 3.5], "900 K": [0.0026, 0.026, 0.26, 2.4]}, "conductivity_over_relaxation_time_by_axis_1e18_per_ohm_m_s": {"a": {"300 K": [0.012, 0.12, 1.2, 12], "600 K": [0.009, 0.09, 0.9, 8.4], "900 K": [0.0062, 0.062, 0.62, 5.8]}, "b": {"300 K": [0.00076, 0.0076, 0.073, 0.56], "600 K": [0.00045, 0.0045, 0.044, 0.4], "900 K": [0.00032, 0.0032, 0.031, 0.29]}, "c": {"300 K": [0.0034, 0.034, 0.33, 2.5], "600 K": [0.0019, 0.019, 0.19, 1.7], "900 K": [0.0013, 0.013, 0.13, 1.2]}}, "fermi_level_below_the_valence_band_top_eV": {"300 K": [-0.15, -0.1, -0.03, 0.04], "600 K": [-0.38, -0.26, -0.14, -0.01], "900 K": [-0.62, -0.44, -0.26, -0.08]}, "conductivity_mass_in_electron_masses": {"300 K": [5.1, 5.1, 5.2, 5.8], "600 K": [7.4, 7.4, 7.5, 8.1], "900 K": [11, 11, 11, 12]}, "seebeck_mass_in_electron_masses": {"300 K": [6.5, 6.6, 6.6, 6.5], "600 K": [5.4, 5.4, 5.4, 5.1], "900 K": [4.6, 4.6, 4.6, 4.4]}, "highest_power_factor_over_relaxation_time_1e10_W_per_m_K2_s": {"300 K": 12, "600 K": 15, "900 K": 14}, "doping_at_that_power_factor_per_cm3": {"300 K": 9e+20, "600 K": 1e+21, "900 K": 1e+21}, "seebeck_coefficient_at_that_power_factor_microvolt_per_K": {"300 K": 168, "600 K": 207, "900 K": 238}, "gap_of_these_bands_eV": 5.62}, "ground_state": {"method": "r²SCAN", "program": "dft", "energy_above_hull_meV_per_atom": 0, "magnetic_order": "none"}, "notes_on_the_results": {"notes": ["The holes are so heavy that they may hop rather than move in bands, which the calculation assumes.", "The bands are r²SCAN's, corrected by a fit to HSE06's own levels at 38 k-points. Near the edges the fit misses a point that is left out of it by about 1 meV, on average.", "The bands have a gap of 5.62 eV, against a gap of 4.39 eV in r²SCAN with spin–orbit coupling.", "Within 0.3 eV of their top, the valence bands have maxima at the zone-boundary point k = (0, 1, 0) (one valley), at the zone-boundary point k = (0, 0, 0.5) (one valley, 0.05 eV lower), at Γ (one valley, 0.16 eV lower), at Γ (one valley, 0.23 eV lower) and further off at other points. Here k is in the reciprocal axes of the conventional cell. Valleys with a barrier of under 15 meV between them count as one.", "The values without an axis are for grains of all orientations side by side. It can conduct under 5% as well along b as it does at best, so the coefficient there is of little use.", "The highest power factor is sought among the dopings of 10¹⁷ to 10²¹ per cm³ that give the coefficient the carriers' own sign, and leave the Fermi level within 0.5 eV of the gap. At 600 and 900 K it is still rising at one of those limits."]}, "run_times": {"this_property": ["r²SCAN+SOC single point with band energies, 3 runs (16 atoms, 45 k-points): from 22 s (bands at 37 k-points) to 37 s (bands at 8 k-points) on 16 vCPUs, summing to 91 s.", "Gaussian-process model of a hybrid's correction to the bands, 3 runs: 2 to 3 s each on 4 vCPUs (AMD EPYC), summing to 7 s.", "HSE06+SOC single point with band energies, 3 runs (16 atoms, 3×3×3 k-mesh, light settings): from 2.1 min (bands at 9 k-points) to 2.9 min (bands at 12 k-points) on 16 vCPUs (AMD EPYC), summing to 7.5 min.", "BoltzTraP2, band interpolation and Boltzmann transport (16 atoms, 32 bands, 83 irreducible k-points): 11 s on 4 vCPUs (AMD EPYC).", "BoltzTraP2, band interpolation and search for valleys (16 atoms, 32 bands, 83 irreducible k-points): 4 s on 4 vCPUs (AMD EPYC).", "Together these used 2.4 vCPU-hours."]}}